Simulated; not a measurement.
{"material": "amorphous Si₇₃B₂₇ oxynitride with 73% N", "nominal_atomic_percent": {"B": 11.41, "N": 42.15, "O": 15.59, "Si": 30.85}, "how_its_cells_were_made": "The learned potential PET-MAD-S 1.6 cooled 6 melts of about 98 atoms (starting temperature 3800 to 4500 K) at 110 to 120 K/ps, with its pressure corrected to DFT's, to 45% of their starting temperature, and then to 300 K in a few ps. VASP, in r²SCAN+rVV10 without spin, then relaxed each glass's atoms and volume at 0 K. Springs kept the hot anions from pairing. So fast a quench leaves more disorder than a real glass has, and the composition may really crystallise or unmix.", "cell": "Number 6 of 6. One cell's values scatter about the glass's.", "atoms_in_the_cell": {"B": 12, "N": 42, "O": 17, "Si": 31}, "structure": {"method": "A learned potential's quench, last relaxed in r²SCAN+rVV10 by our DFT code.", "cubic_cell_side_angstrom": 10.497, "positions_angstrom": {"B": [[5.87, 9.73, 7.35], [3.95, 6.49, 9.34], [3.0, 5.42, 6.4], [6.41, 4.48, 1.56], [7.03, 5.17, 5.7], [2.57, 6.55, 3.21], [10.18, 3.88, 10.4], [7.69, 1.48, 3.86], [0.1, 3.14, 7.91], [3.72, 7.36, 5.06], [8.58, 3.8, 8.81], [1.1, 9.57, 10.0]], "N": [[7.86, 4.64, 4.56], [6.33, 9.87, 1.07], [9.83, 0.31, 6.9], [1.73, 5.3, 5.84], [5.59, 4.21, 0.42], [4.76, 1.51, 1.21], [9.46, 6.56, 3.17], [1.64, 6.04, 2.2], [5.77, 3.8, 2.68], [8.92, 1.07, 4.41], [0.07, 9.17, 3.75], [3.65, 2.19, 4.34], [3.99, 6.59, 6.23], [5.73, 7.55, 1.47], [5.34, 0.16, 3.68], [3.89, 6.08, 2.76], [4.74, 8.08, 4.32], [5.84, 3.49, 8.21], [7.16, 6.22, 6.66], [2.38, 7.37, 4.33], [10.03, 4.05, 8.89], [4.11, 9.63, 10.07], [1.62, 9.69, 8.55], [4.37, 9.91, 7.42], [5.21, 6.1, 8.76], [5.02, 1.89, 6.61], [10.4, 3.13, 6.38], [8.27, 7.65, 0.16], [9.28, 8.34, 7.96], [1.27, 0.35, 0.13], [8.19, 2.41, 8.29], [10.03, 5.05, 0.78], [0.45, 1.89, 8.54], [9.2, 0.05, 9.77], [3.34, 1.5, 8.98], [7.58, 5.27, 1.68], [6.36, 8.39, 7.25], [5.74, 4.46, 5.6], [6.7, 2.12, 4.69], [7.8, 4.86, 9.48], [2.69, 10.0, 4.47], [0.8, 1.33, 4.45]], "O": [[2.38, 1.16, 6.53], [1.0, 8.63, 6.19], [3.34, 5.98, 10.44], [3.49, 4.32, 7.12], [8.09, 8.77, 2.74], [10.18, 2.62, 0.5], [8.62, 8.12, 5.32], [0.28, 8.54, 10.32], [3.12, 3.77, 1.41], [7.41, 1.36, 2.5], [3.25, 7.51, 8.7], [5.93, 1.17, 9.39], [3.71, 9.22, 2.09], [9.87, 0.5, 1.96], [6.69, 6.66, 3.69], [0.19, 4.29, 3.71], [6.8, 0.27, 7.32]], "Si": [[9.2, 8.15, 3.77], [3.38, 9.1, 8.61], [6.5, 1.85, 8.01], [4.84, 8.96, 0.95], [3.04, 5.4, 1.42], [1.72, 1.0, 9.1], [9.33, 1.1, 8.38], [0.12, 9.33, 7.29], [6.0, 0.65, 2.13], [0.65, 4.27, 5.29], [7.24, 8.44, 1.38], [7.96, 7.8, 6.79], [10.2, 0.98, 0.49], [10.06, 1.55, 5.65], [10.22, 0.36, 3.5], [7.96, 5.74, 3.29], [4.65, 3.19, 1.49], [2.44, 1.17, 4.84], [5.26, 7.04, 3.05], [3.76, 1.03, 7.35], [4.91, 3.65, 6.83], [5.55, 6.81, 7.17], [5.11, 1.5, 4.77], [0.1, 5.44, 2.46], [1.5, 8.78, 4.64], [4.09, 9.51, 3.66], [4.54, 0.86, 10.11], [6.07, 4.69, 9.35], [6.44, 3.7, 4.24], [9.25, 8.72, 9.68], [8.48, 5.81, 0.3]]}}, "density": {"method": "The volume that VASP's r²SCAN+rVV10 gave after the learned potential's quench.", "known_error": "It was 4% from the measured density (root mean square) in 45 oxide glasses and dense films.", "g_per_cm3": 2.67}, "thermal_conductivity": {"method": "Calculated by the harmonic theory of Allen and Feldman, in r²SCAN+rVV10 without spin, by our plane-wave PAW DFT code. That relaxed the cell's atoms again at its volume, to 0.003 eV/Å, and found its force constants by perturbation theory, at 500 eV and Γ. They were interpolated to 4×4×4 wavevectors, with the long-ranged forces of the Born charges. A mode's diffusivity sums its couplings to the others by the heat flux, and we gave that sum's delta function a Gaussian's standard deviation of 2 meV, which is four spacings of the lower half of the modes. The modes have Bose–Einstein statistics, and the structure is frozen at every temperature. Anharmonicity, the long free paths of sound waves, any electrons' heat and a film's interfaces are left out.", "known_error": "It usually reads low, and it failed its check on films. For about 55 bulk oxide glasses at room temperature, it gave a median 0.8 of the measured value, and 0.65 to 1.1 for eight in ten. About a quarter of those were measured as diffusivities, which we multiplied by our own heat capacities. For 19 oxide and nitride films the median was 0.8 too, but that range was 0.5 to 1.6, and it predicted the changes between one laboratory's films no better than assuming none. In–Zn and In–Ga–Zn oxides read 0.45 to 0.75, and no oxide of Hf or Zr could be checked. Other temperatures are nearly unchecked, and the cold values can be much lower still, as Si₃N₄'s was at 100 K.", "cautions": ["Some of these results are doubtful; see the notes after them."], "at_300_k_w_per_m_k": 1.07, "along_x_y_and_z_at_300_k_w_per_m_k": [1.05, 1.01, 1.14], "by_temperature_w_per_m_k": {"100 K": 0.401, "150 K": 0.633, "200 K": 0.815, "250 K": 0.956, "300 K": 1.07, "400 K": 1.22, "500 K": 1.31, "600 K": 1.38}, "notes_on_the_results": {"cautions": ["In this cell, halving or doubling the Gaussian changes the value at 100 K by 14%."]}}, "dielectric_response": {"method": "Perturbation theory in r²SCAN+rVV10 by our DFT code, on a shifted 2×2×2 mesh, with the ions' part from the harmonic modes at Γ. One soft mode can dominate that part in a cell.", "known_error": "These weren't themselves checked against measurements. In 356 oxide cells both constants were a median 2% above those of a method in VASP, whose static constant erred by about 25% against measured oxides. That one was 1.6 to 1.8 times too high for five of nine films with much La or Zr, and only 0.4 to 0.6 of the four highest measured constants, those of Nb₂O₅, SrTa₂O₆, LaLuO₃ and a bismuth borate.", "electronic_dielectric_constant": 3.42, "static_dielectric_constant": 6.4, "mean_born_charges_e": {"B": 2.06, "N": -2.2, "O": -1.9, "Si": 3.23}}, "run_times": ["r²SCAN+rVV10 relaxation, perturbation theory with a field and Allen–Feldman sums in our DFT code (102 atoms): 318 s on 16 vCPUs (AMD EPYC)."]}